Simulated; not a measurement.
{"material": "amorphous Si₉₄Ca₆ oxide", "nominal_atomic_percent": {"Ca": 2.04, "O": 65.99, "Si": 31.97}, "how_its_cells_were_made": "The learned potential PET-MAD-S 1.6 cooled 6 melts of about 100 atoms (starting temperature 4300 to 4500 K) at 95 to 99 K/ps, with its pressure corrected to DFT's, to 45% of their starting temperature, and then to 300 K in a few ps. VASP, in r²SCAN+rVV10 without spin, then relaxed each glass's atoms and volume at 0 K. Springs kept the hot anions from pairing. So fast a quench leaves more disorder than a real glass has, and the composition may really crystallise or unmix.", "cell": "Number 3 of 6. One cell's values scatter about the glass's.", "atoms_in_the_cell": {"Ca": 2, "O": 66, "Si": 32}, "structure": {"method": "A learned potential's quench, last relaxed in r²SCAN+rVV10 by our DFT code.", "cubic_cell_side_angstrom": 11.388, "positions_angstrom": {"Ca": [[7.77, 10.38, 7.12], [7.56, 7.11, 7.61]], "O": [[8.24, 8.38, 5.89], [4.96, 7.16, 0.67], [0.27, 8.76, 0.67], [9.37, 5.61, 1.76], [1.54, 4.03, 10.03], [0.58, 1.68, 10.26], [8.85, 6.93, 10.07], [1.82, 2.32, 8.05], [1.23, 9.28, 3.11], [6.77, 8.56, 10.79], [2.12, 5.3, 6.9], [2.58, 7.88, 1.44], [3.5, 5.55, 2.13], [3.26, 8.98, 7.88], [2.11, 10.93, 10.91], [0.95, 6.37, 9.11], [11.35, 2.16, 3.81], [6.92, 2.63, 9.5], [3.78, 10.1, 3.18], [0.27, 5.78, 0.19], [8.13, 6.63, 3.88], [9.33, 3.48, 6.23], [9.13, 9.1, 3.5], [4.06, 0.64, 9.62], [5.68, 7.87, 8.29], [2.42, 9.56, 5.41], [8.18, 1.09, 6.8], [7.39, 2.22, 4.57], [7.11, 5.15, 10.41], [4.7, 3.35, 2.78], [0.68, 1.0, 6.11], [8.8, 4.99, 8.38], [1.02, 11.23, 8.46], [5.78, 0.35, 3.14], [5.9, 9.4, 1.81], [7.02, 2.29, 2.01], [3.66, 4.8, 4.7], [0.27, 6.94, 2.52], [5.5, 3.62, 0.32], [1.17, 7.74, 6.93], [1.62, 6.42, 4.58], [4.29, 9.5, 10.16], [10.59, 11.12, 4.38], [2.84, 6.05, 10.98], [10.92, 5.55, 7.02], [7.42, 7.3, 1.51], [11.15, 4.77, 3.95], [6.89, 3.48, 6.84], [10.85, 3.34, 8.46], [5.26, 1.69, 7.53], [2.01, 3.59, 3.01], [4.37, 11.25, 0.82], [10.44, 7.23, 4.83], [11.11, 3.63, 1.61], [10.32, 10.73, 1.77], [1.8, 0.26, 3.91], [6.84, 4.88, 2.32], [3.6, 7.24, 5.93], [5.37, 10.48, 7.94], [10.9, 10.75, 10.56], [8.34, 0.23, 3.15], [8.36, 9.05, 8.75], [3.16, 0.34, 7.06], [5.16, 4.08, 8.92], [9.13, 9.15, 0.04], [9.62, 4.42, 10.86]], "Si": [[6.06, 2.94, 8.11], [6.22, 8.14, 0.85], [6.03, 3.56, 1.86], [0.84, 0.09, 10.06], [4.72, 9.06, 8.61], [8.96, 7.88, 4.56], [7.13, 1.27, 3.27], [1.09, 8.2, 1.93], [9.59, 10.62, 3.2], [3.72, 10.9, 10.76], [0.12, 6.35, 4.01], [8.64, 5.35, 9.98], [4.97, 10.65, 2.23], [0.83, 2.87, 9.2], [4.44, 0.44, 8.05], [0.39, 3.54, 3.09], [6.12, 3.88, 10.25], [1.67, 0.86, 7.37], [10.45, 4.88, 0.81], [7.99, 2.48, 6.09], [0.41, 0.8, 4.54], [3.48, 6.65, 0.95], [9.99, 4.27, 7.47], [3.45, 4.31, 3.15], [8.29, 8.49, 10.23], [10.5, 9.85, 0.43], [7.94, 6.07, 2.38], [2.81, 5.88, 5.53], [2.62, 8.41, 6.53], [1.4, 5.58, 10.44], [0.92, 6.25, 7.51], [2.35, 10.13, 3.9]]}}, "density": {"method": "The volume that VASP's r²SCAN+rVV10 gave after the learned potential's quench.", "known_error": "It was 4% from the measured density (root mean square) in 45 oxide glasses and dense films.", "g_per_cm3": 2.29}, "thermal_conductivity": {"method": "Calculated by the harmonic theory of Allen and Feldman, in r²SCAN+rVV10 without spin, by our plane-wave PAW DFT code. That relaxed the cell's atoms again at its volume, to 0.003 eV/Å, and found its force constants by perturbation theory, at 500 eV and Γ. They were interpolated to 4×4×4 wavevectors, with the long-ranged forces of the Born charges. A mode's diffusivity sums its couplings to the others by the heat flux, and we gave that sum's delta function a Gaussian's standard deviation of 1.5 meV, which is four spacings of the lower half of the modes. The modes have Bose–Einstein statistics, and the structure is frozen at every temperature. Anharmonicity, the long free paths of sound waves, any electrons' heat and a film's interfaces are left out.", "known_error": "It usually reads low, and it failed its check on films. For about 55 bulk oxide glasses at room temperature, it gave a median 0.8 of the measured value, and 0.65 to 1.1 for eight in ten. About a quarter of those were measured as diffusivities, which we multiplied by our own heat capacities. For 19 oxide and nitride films the median was 0.8 too, but that range was 0.5 to 1.6, and it predicted the changes between one laboratory's films no better than assuming none. In–Zn and In–Ga–Zn oxides read 0.45 to 0.75, and no oxide of Hf or Zr could be checked. Other temperatures are nearly unchecked, and the cold values can be much lower still, as Si₃N₄'s was at 100 K.", "at_300_k_w_per_m_k": 0.948, "along_x_y_and_z_at_300_k_w_per_m_k": [0.927, 0.902, 1.02], "by_temperature_w_per_m_k": {"100 K": 0.475, "150 K": 0.658, "200 K": 0.786, "250 K": 0.879, "300 K": 0.948, "400 K": 1.04, "500 K": 1.1, "600 K": 1.14}}, "dielectric_response": {"method": "Perturbation theory in r²SCAN+rVV10 by our DFT code, on a shifted 2×2×2 mesh, with the ions' part from the harmonic modes at Γ. One soft mode can dominate that part in a cell.", "known_error": "These weren't themselves checked against measurements. In 356 oxide cells both constants were a median 2% above those of a method in VASP, whose static constant erred by about 25% against measured oxides. That one was 1.6 to 1.8 times too high for five of nine films with much La or Zr, and only 0.4 to 0.6 of the four highest measured constants, those of Nb₂O₅, SrTa₂O₆, LaLuO₃ and a bismuth borate.", "electronic_dielectric_constant": 2.2, "static_dielectric_constant": 4.16, "mean_born_charges_e": {"Ca": 2.3, "O": -1.62, "Si": 3.2}}, "run_times": ["r²SCAN+rVV10 relaxation, perturbation theory with a field and Allen–Feldman sums in our DFT code (100 atoms): 490 s on 16 vCPUs (AMD EPYC)."]}